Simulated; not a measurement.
{"formula": "Ca2BiRhO6", "space_group": "P2_1/c", "property": "orbital make-up of the electronic states", "method": {"name": "r²SCAN, with Löwdin's projections of the states", "program": "our DFT code", "known_error": "In our tests on 61 crystals, our DFT code and VASP agreed within 0.05 eV on a centre and 1 point on a share nine times in ten, but another choice of orbitals often changes a share by 10 to 60% of itself, and typically moves a centre by 0.1 eV, or by 0.3 for an early metal's d and 0.7 for a metal's p."}, "notes": ["Our DFT code projects the states on free atoms' orbitals, made orthogonal by Löwdin's method, and our own script averages over energy, so counts and shares are approximate.", "A shell's centre is the mean energy of the middle 80% of its filled states, over all its element's atoms, and its marks are the means around their 10% and 90% points. Its count includes its share of the bonds, so a formally empty shell has one too.", "What a shell has below the lowest energy that is counted, as in the 2s bands of N, O and F, is left out, so its count can be short.", "Energies are from the valence-band top, and states are counted down to −12 eV, or −17 for Bi 6s. A shell may have gaps between its marks, so its centre is a mean and needn't be a level. Weight in a distant band can pull a mark far out, and the centre too.", "The shares of the highest filled and the lowest empty state are means over any states that are degenerate with them. Those within 0.3 eV can differ, since a flatter band nearby can outweigh that state.", "The rest of the states lies in shells that aren't named, such as most elements' outer s, or in no orbital, as between the atoms. Most metals' empty p shells aren't projected on, so their neighbours' counts and shares take in part of that weight.", "The empty d shell of Ca is projected on for the shares, and not for the counts.", "The d shell of Ca is wide enough to take in part of the neighbours' states, so its weight in the filled states can be too high.", "These states are calculated without spin–orbit coupling, which would split Bi 6p."], "caution": "The crystal's structure or ground state is in some doubt; see the notes after the results.", "structure": {"cell": {"a": 5.52, "b": 5.738, "c": 9.52, "beta": 124.07}, "sites": [["Ca", "4e", 0.2739, 0.0645, 0.7529], ["Bi", "2a", 0, 0, 0], ["Rh", "2d", 0.5, 0, 0.5], ["O", "4e", 0.1412, 0.044, 0.2584], ["O", "4e", 0.2636, 0.6954, 0.0622], ["O", "4e", 0.3731, 0.2032, 0.0596]], "relaxed_in": "r²SCAN", "starting_structure": "a calculated one from the Alexandria database"}, "values": {"filled_shells": {"Bi 6s": {"electrons_per_atom": 1.1, "centre_eV": -10.0, "lower_mark_eV": -10.5, "upper_mark_eV": -3.9}, "Bi 6p": {"electrons_per_atom": 1.2, "centre_eV": -5.52, "lower_mark_eV": -6.4, "upper_mark_eV": -2.6}, "Rh 4d": {"electrons_per_atom": 7.2, "centre_eV": -2.58, "lower_mark_eV": -5.7, "upper_mark_eV": -0.3}, "O 2p": {"electrons_per_atom": 5.1, "centre_eV": -3.48, "lower_mark_eV": -5.9, "upper_mark_eV": -1.7}}, "shares_within_0.3_eV_of_the_valence_band_top_percent": {"Rh 4d": 56, "O 2p": 40, "Ca 3d": 1, "the rest": 2}, "shares_within_0.3_eV_of_the_conduction_band_bottom_percent": {"O 2p": 47, "Rh 4d": 28, "Bi 6s": 16, "Ca 3d": 2, "the rest": 7}, "shares_of_the_highest_filled_state_percent": {"Rh 4d": 55, "O 2p": 43, "Ca 3d": 1, "the rest": 1}, "shares_of_the_lowest_empty_state_percent": {"O 2p": 53, "Bi 6s": 22, "Rh 4d": 1, "the rest": 24}}, "ground_state": {"method": "r²SCAN", "program": "our DFT code", "energy_above_hull_meV_per_atom": 37, "magnetic_order": "none"}, "notes_on_the_results": {"notes": ["The remaining notes are on the crystal's structure and ground state.", "In our tests on compounds of Rh, Ir, Pd, Pt or Au with oxygen or a halogen, so narrow a gap in r²SCAN was typically 45 to 65% narrower than HSE06's, which may itself be too wide."]}, "run_times": {"this_property": ["Our DFT code, r²SCAN single point with density of states, 2 runs (20 atoms, 120 k-points, 700-point k-mesh for the density of states): 48 to 51 s each on 16 vCPUs (AMD EPYC).", "Of these, the runs added for the analysis of the shells (methods run: r²SCAN) used 14 vCPU-minutes.", "Of these, the runs added for the analysis of the band edges (methods run: r²SCAN) used 13 vCPU-minutes.", "A calculation may also rest on runs that weren't added for it."]}}